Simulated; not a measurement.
{"formula": "Cu2MgSe2", "space_group": "P2_1", "property": "spin–orbit splittings at the band edges", "method": {"name": "r²SCAN with spin–orbit coupling", "program": "dft", "known_error": "In our tests on 11 semiconductors with no atom heavier than tellurium, r²SCAN's split-off energies were typically 5% under the measured ones (in Carrier and Wei, arXiv:cond-mat/0403409), while its gaps are usually too narrow, and its spin splittings have had only one test against measurement (Sakano et al., arXiv:1205.3005)."}, "notes": ["The bands, and so the gap, were made self-consistent with spin–orbit coupling, with no atom moved.", "Coordinates of k are in the reciprocal axes of the conventional cell.", "The remaining notes are on the crystal's structure and ground state.", "r²SCAN puts Cu's and Ag's filled d levels too high, so such a compound's gap is typically 0.6 to 1.1 eV too narrow, and can close."], "structure": {"cell": {"a": 4.159, "b": 4.16, "c": 12.29, "beta": 93.33}, "sites": [["Cu", "2a", 0.0754, 0, 0.0517], ["Cu", "2a", 0.1512, 0.8479, 0.468], ["Mg", "2a", 0.291, 0.9958, 0.7389], ["Se", "2a", 0.1827, 0.5001, 0.1385], ["Se", "2a", 0.3509, 0.4978, 0.6166]], "relaxed_in": "r²SCAN", "starting_structure": "a calculated one from the Alexandria database"}, "values": {"r²SCAN_gap_without_the_coupling_eV": 0.42, "r²SCAN_gap_with_the_coupling_eV": 0.42, "valence_top_at": "zone-boundary point k = (0.5, 0, 0)", "conduction_bottom_at": "Γ", "valence_spin_splitting_meV": 0, "valence_spin_splitting_coefficient_α_eV_Å": "under 0.05", "conduction_spin_splitting_meV": 0, "conduction_spin_splitting_coefficient_α_eV_Å": "under 0.05"}, "ground_state": {"method": "r²SCAN", "program": "dft", "energy_above_hull_meV_per_atom": 104, "magnetic_order": "none"}, "notes_on_the_results": {"notes": ["Without the coupling, neither edge is a threefold level that lies clear of the other bands, so no split-off energy is given.", "Spins at the valence edge: the band's two branches lie within 1 meV of each other. Near the zone-boundary point k = (0.5, 0, 0) they have no splitting that is linear in k, or one with a coefficient under 0.05 eV Å.", "Spins at the conduction edge: the band's two branches lie within 1 meV of each other. Near Γ they have no splitting that is linear in k, or one with a coefficient under 0.05 eV Å. The fit gives about 0.035, which is too small to be resolved here."]}, "run_times": {"this_property": ["r²SCAN+SOC single point with band energies (10 atoms, 80 k-points, with a search for the band edges over many further k-points): 48 s on 16 vCPUs (Intel Xeon)."]}}